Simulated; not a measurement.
{"formula": "Cr2O3", "space_group": "R-3c", "property": "the elastic constants, and the bulk, shear and Young's moduli", "method": {"name": "small strains, starting from the crystal as relaxed in rev-vdW-DF2", "program": "VASP 6.6.1", "run_in": "rev-vdW-DF2", "as_run": ["VASP strained the relaxed crystal, in rev-vdW-DF2."], "in_general": "The cell is strained slightly along each independent direction, its atoms are relaxed, and the elastic constants are read from the stresses, in the ground state's own method and magnetic order. The moduli are Hill's means for a dense polycrystal at 0 K. They say how a perfect crystal gives at first, and nothing of when it yields or breaks. Our DFT code, VASP or ABINIT gives the forces and stresses, and our own scripts fit the constants to them. Outside our DFT code they also relax the atoms, and they correct VASP's stress for its cutoff."}, "notes": ["VASP strained the relaxed crystal, in rev-vdW-DF2."], "structure": {"cell": {"a": 4.9, "c": 13.76}, "sites": [["Cr", "12c", 0, 0, 0.1551], ["O", "18e", 0.313, 0, 0.25]], "relaxed_in": "rev-vdW-DF2", "starting_structure": "a measured one from the Crystallography Open Database"}, "values": {"bulk_modulus_in_GPa": 214, "shear_modulus_in_GPa": 99, "Young's_modulus_in_GPa": 257}, "notes_on_the_results": {"notes": ["Elastic constants in GPa (atoms relaxed under strains of about 1%, x along a and y in the plane of a and b): C₁₁ = 309, C₁₂ = 134, C₁₃ = 179, C₃₃ = 334, C₄₄ = 146, C₁₄ = −31.9.", "A polycrystal, by Hill's mean: bulk modulus 214 GPa, shear modulus 98.7 GPa, Young's modulus 257 GPa, Poisson's ratio 0.30."]}, "run_times": {"this_calculation": ["The learned potential PET-OMat, finite-difference Hessian to precondition DFT's relaxation, 5 runs (10 atoms): 8 to 10 s each on 4 vCPUs, summing to 44 s.", "VASP, rev-vdW-DF2 relaxation in a fixed cell for the elastic constants, 5 runs (10 atoms, 6×6×6 k-mesh, spin-polarised): from 2.2 min (3 steps) to 9.7 min (4 steps) on 16 vCPUs (AMD EPYC), summing to 30 min.", "Together these used 8.1 vCPU-hours."]}}